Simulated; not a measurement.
{"formula": "CeBiO2Cl2", "space_group": "P4mm", "property": "effective masses", "method": {"name": "r²SCAN+U without spin–orbit coupling or phonons, as the bare bands' conductivity masses, averaged over each edge's carriers at 300 K", "program": "The DFT code and BoltzTraP2 26.3.1"}, "notes": ["A carrier's mass is the harmonic mean over directions.", "The distance to the next band is the least at one k-point, among the states within 0.1 eV of the edge.", "The masses are averaged over magnetic domains.", "A density-of-states mass is that of one band with both spins which would hold as many carriers.", "The moments are held in their order, which a real crystal may have lost at 300 K. Another order, even of nearly the same energy, can halve or double a heavy mass.", "Values are capped at 50 mₑ. A heavier mass is only rough, and the interpolation's noise can make it far too light.", "These masses can depend strongly on the U, and with the same U two codes differed by a quarter in one of our tests. Real carriers in such a crystal may hop as small polarons, which are left out.", "The remaining notes are on the crystal's structure and ground state.", "The ground state's two gaps alone don't show whether spin–orbit coupling has inverted the bands.", "In our tests on UO₂, CeO₂ and CeF₃, the gap in r²SCAN+U was about 1 to 3 eV too narrow (against the measured gaps in Chen and Kaltsoyannis, J. Phys. Chem. C 126, 11426, 2022; Lukens et al., Chemical Science, 2023; and Itoh et al., Journal of Luminescence, 2009).", "With spin–orbit coupling a gap in r²SCAN+U is usually too narrow, unless the bands are inverted, so it needn't be nearer the real one than the gap without.", "r²SCAN+U can choose the wrong magnetic order, or give one to a crystal that really has none."], "caution": "Some of these results are doubtful; see the notes after them.", "values": {"electron_mass_mₑ": 0.34, "electron_masses_by_direction_mₑ": {"in the ab plane": 0.33, "along c": 0.38}, "electron_density_of_states_mass_mₑ": 0.33, "effective_density_of_conduction_states_at_300_K_per_cm3": 4.8e+18, "conduction_bottom_at": "Z", "distance_to_the_next_conduction_band_of_its_spin_eV": 0.62, "distance_to_the_conduction_bottom_of_the_other_spin_eV": 0.0, "hole_mass_mₑ": 41, "hole_masses_by_direction_mₑ": {"in the ab plane": 29, "along c": "over 50"}, "hole_density_of_states_mass_mₑ": 20, "effective_density_of_valence_states_at_300_K_per_cm3": 2.2e+21, "valence_top_at": "Γ", "distance_to_the_next_valence_band_of_its_spin_eV": 2.2, "distance_to_the_valence_top_of_the_other_spin_eV": 2.25}, "structure": {"cell": {"a": 3.994, "c": 7.129}, "sites": [["Ce", "1a", 0, 0, 0], ["Bi", "1b", 0.5, 0.5, 0.3452], ["O", "2c", 0.5, 0, 0.1842], ["Cl", "1a", 0, 0, 0.5587], ["Cl", "1b", 0.5, 0.5, 0.835]], "relaxed_in": "r²SCAN+U (U = 1 eV on Ce)", "starting_structure": "a calculated one from the Open Quantum Materials Database"}, "ground_state": {"method": "r²SCAN+U", "program": "dft", "energy_above_hull_meV_per_atom": 8, "magnetic_order": "ferromagnetic", "kind_of_order_is_decided_in_this_method": false}, "notes_on_the_results": {"notes": ["Spin–orbit coupling, which is left out, takes much of r²SCAN+U's gap, so the real masses may be far from these, and even several times lighter.", "Holes, whose edge lies at Γ: 28.9 mₑ in the ab plane and 300 along c, with a harmonic mean of 41.3. Their density-of-states mass, that of one band with both spins which would hold as many carriers as all their valleys do, is 19.6 mₑ. At the edge's own wavevector, the next band of its spin lies 2.83 eV lower. Among the states within 0.1 eV of the edge, that vertical distance falls to about 2.20 eV. The other spin's edge lies about 2.25 eV lower.", "The gap of these bands, 0.79 eV, is well under HSE06's, 2.14, so their edges may be other states than the real ones, or have other shapes.", "The conduction band may be cerium's 4f, which r²SCAN misplaces.", "The remaining notes are on the crystal's structure and ground state.", "The magnetic order is undecided, since the lowest states are too close to rank with confidence.", "An order of the f orbitals strains the crystal by up to 0.2%, which is averaged out in the structure that is given."], "on_the_method": {"known_error": "We have no test on magnets or on bands as narrow as its holes', whose masses depend strongly on the functional and the U, and whose real carriers often hop as small polarons."}}, "run_times": {"this_property": ["r²SCAN+U single point with band energies, 4 runs (6 atoms, 336 k-points, spin-polarised): from 2.0 min (bands at 33 k-points) to 2.4 min (bands at 90 k-points) on 4 vCPUs (Intel Xeon), summing to 8.9 min.", "r²SCAN+U single point with band energies, 2 runs (6 atoms, 336 k-points, bands at 320 k-points, spin-polarised): 53 to 55 s each on 16 vCPUs (Intel Xeon).", "BoltzTraP2, band interpolation and Boltzmann transport (6 atoms, 3 bands, 224 irreducible k-points): 19 s on 4 vCPUs (AMD EPYC).", "Together these used 66 vCPU-minutes."]}}